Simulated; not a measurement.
{"fragment": "CH3O", "formula": "CH3O", "covered_by": "CO*, 8 in the cell, or 7.1 a nm²", "face": "Mo(110)", "about": "Part of a network of reactions for the thermal atomic layer deposition of Mo on itself. The slab was cut from the crystal at rev-vdW-DF2's lattice (a = 3.149 Å), and is 6.7 Å thick, with its lowest 50% of atoms held. In rev-vdW-DF2's tests of this slab with Cl, CO and an adatom, a finer k-mesh than the energies' moved an energy of adsorption by up to 0.03 eV (1.5%), a wider cell (where the site was the same) by 0.02 eV (0.8%), and more held layers by 0.02 eV (0.9%), where the percentages are of those energies' mean size. ", "method": "Plane-wave PAW DFT in our DFT code. rev-vdW-DF2 made the structures and vibrations, from starts that learned potentials proposed, and r²SCAN+rVV10, optB88-vdW and RPBE are single points on those structures. optB88-vdW is close kin to rev-vdW-DF2, so their agreement shows little. RPBE has no dispersion, so it binds large fragments too weakly, to the slab and to each other. A star marks what is adsorbed. Energies are electronic, with no zero-point energy unless they say so. PET-MAD ran with D3 dispersion. The slab is Mo64, with its lowest 32 atoms held, in a cell of 1.12 nm² by 22.5 Å, with a dipole correction. Its k-mesh is 2×2 shifted for structures and 3×3 for energies, which are extrapolated from a Gaussian smearing of 0.2 eV. Each energy had a search for lower electronic states. rev-vdW-DF2's also tested for a magnet, and the other methods have spin only where it found one. In a bond or a structure the slab's atoms are marked (s) and the layer's (l), and z is from the slab's highest atom under the layer alone. Atoms count as bonded within 1.22 times the sum of their covalent radii plus 0.1 Å, and hollows of different stacking aren't told apart. Wavenumbers are with the slab held still, so by the reduced mass the stretch of a bond to one of its atoms is too low, by up to about half where that atom is much the lighter. The layer is held still too, so the stretch of a heavy atom's bond to one of its light atoms can be several times too low. The layer's copies are spectators, and whatever the equation names is added to them. Every structure has that same count, which stay whole on the slab but are arranged anew, and its energy is taken against the layer alone, as its own search arranged it, which needn't be the lowest way. What is added can squeeze the spectators into the rest of a small cell, which can cost more than on a wide face at this coverage. Only a metal atom that is added, bare or in a complex, may bond to spectators, and not if one of its ligands is their like. Any other bond to one counts as another species, and so as another step. Whether such a layer would form, or last at a process's temperature, isn't tested here.", "the_layer_alone_in_rev-vdW-DF2": {"copies_by_their_bonds": {"C to 3 Mo": 8}}, "known_errors": ["Against 9 binding energies of H, O and small molecules on Ru, Rh and Ir, derived from measurements, the mean absolute error was 0.33 eV (29% of the mean size) in rev-vdW-DF2, 0.49 (43%) in r²SCAN+rVV10, 0.33 (29%) in optB88-vdW and 0.29 (25%) in RPBE. In rev-vdW-DF2, all of them were too strong. RPBE's error is mostly that of NH₃ and two alkanes, which it binds too weakly or not at all. In rev-vdW-DF2, 7 differences between them of over 0.2 eV (0.61 on average) were 25% off, and 100% had the right sign. So rev-vdW-DF2 missed our pass mark (0.2 eV and 25%, with differences under 50% off and 85% right in sign). Trends between faces are barely tested. No measured case had a halogen, a precursor or a large ligand, or was on Mo or a compound.", "That check is of clean faces. Among spectators only two values were checked, water's binding among O on Ru and CO's barrier to burning among O on Rh (with 0.44 of a layer, against the measured 0.5), and the mean absolute error was 0.18 eV (20% of the mean size) in rev-vdW-DF2, 0.33 (37%) in r²SCAN+rVV10, 0.18 (21%) in optB88-vdW and 0.27 (30%) in RPBE. These are too few for a pass.", "A lower arrangement may exist. A fragment that is no step's reactant has seldom had such a start.", "Of 161 random states and tops on covered faces, a search twice as long from another seed found one lower by over 0.1 eV for 29 (18%), by 1.12 eV at most, and only a higher one for 25. It found one for 1 of the 2 that had none.", "In 14 random cases with no spin in the narrower cells, VASP's r²SCAN+rVV10 gave the saddles' heights over their two ends within 0.008 eV of this program's on average (1.0% of their mean size), and 0.04 eV at worst."], "search": "The learned potential PET-MAD relaxed 72 starts, and then 32 changes to the lowest. Some were set aside, as it bonded to a spectator (7 starts); it broke up (1 start). Another learned potential relaxed the lowest again. DFT relaxed 5 of the proposed structures.", "reaction": "CH4(g) + H2O(g) → CH3O* + 1.5 H2(g)", "its_energy_eV": {"covered": {"rev-vdW-DF2": -0.52, "r²SCAN+rVV10": -0.57, "optB88-vdW": -0.69, "RPBE": 0.53, "range": "1.22 eV, 211% of their mean size (0.17 eV without RPBE)", "signs": "differ, but only by RPBE's"}, "clean": {"rev-vdW-DF2": -0.54, "r²SCAN+rVV10": -0.57, "optB88-vdW": -0.63, "RPBE": 0.31}}, "rise_from_the_clean_face_eV": {"rev-vdW-DF2": 0.01, "r²SCAN+rVV10": 0.0, "optB88-vdW": -0.06, "RPBE": 0.23, "range": "0.29 eV, of values near zero (0.07 eV without RPBE)", "signs": "differ, but only by RPBE's"}, "in_rev-vdW-DF2": {"bonded": "O to 3 Mo", "bonded_on_the_clean_face": "O to 3 Mo", "bonds_to_the_slab_Å": {"O5–Mo(s)": [2.11, 2.22, 2.22]}, "own_bonds_Å": {"C1–H2": 1.09, "C1–H3": 1.09, "C1–H4": 1.1, "C1–O5": 1.47}, "bader_charge_e": -0.51, "bader_charges_e": {"C1": 0.39, "H2": 0.09, "H3": 0.08, "H4": 0.05, "O5": -1.12}, "work_function_eV": {"the_layer_alone": 6.35, "with_it": 5.89}, "wavenumbers_cm-1": "141 167 209 288 319 376 899 1126 1133 1416 1419 1440 2965 3063 3089", "to_the_nearest_spectators_Å": ["H2–O(l) 2.28", "H3–O(l) 2.45", "H3–O(l) 2.45"], "structure_Å": "C1 0.00 0.00 2.76; H2 -1.01 0.08 3.18; H3 0.63 0.81 3.13; H4 0.44 -0.98 3.00; O5 -0.10 0.13 1.30; Mo(s) -1.61 -0.72 -0.09; Mo(s) 1.13 -0.81 -0.14; Mo(s) 0.11 1.81 -0.13; O(l) -3.07 0.76 2.49; O(l) 0.62 3.20 2.61; O(l) 3.04 0.66 2.70"}, "run_times": ["a search for a fragment's layers with the learned potential PET-MAD (104 atoms): 2,762 s on 16 vCPUs (AMD EPYC).", "anneals by molecular dynamics, and relaxations with a learned potential, and not DFT (80 atoms): 121 s on one shared H100.", "relaxations with a learned potential, and not DFT, 2 runs (80 to 85 atoms): 1 to 2 s each on one shared H100.", "rev-vdW-DF2 relaxation of a slab in our DFT code, 9 runs (80 to 85 atoms): 62 to 240 s each on 16 vCPUs (AMD EPYC, Intel Xeon).", "rev-vdW-DF2 single point on a slab in our DFT code, with a search for lower electronic states, 3 runs (80 to 85 atoms): 67 to 308 s each on 16 vCPUs (AMD EPYC, Intel Xeon).", "a search for a fragment's poses with the learned potential PET-MAD (69 atoms): 102 s on 16 vCPUs (AMD EPYC).", "a search for a fragment's poses among spectators with the learned potential PET-MAD (85 atoms): 433 s on 16 vCPUs (AMD EPYC).", "r²SCAN+rVV10 single point on a slab in our DFT code, with a search for lower electronic states, 2 runs (80 to 85 atoms): 118 to 130 s each on 16 vCPUs (AMD EPYC).", "optB88-vdW single point on a slab in our DFT code, with a search for lower electronic states, 2 runs (80 to 85 atoms): 43 to 111 s each on 16 vCPUs (AMD EPYC, Intel Xeon).", "RPBE single point on a slab in our DFT code, with a search for lower electronic states, 2 runs (80 to 85 atoms): 37 to 52 s each on 16 vCPUs (AMD EPYC).", "rev-vdW-DF2 force constants of an adsorbate by finite differences in our DFT code (85 atoms): 1,203 s on 16 vCPUs (Intel Xeon)."]}